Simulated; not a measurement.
{"formula": "MoSbOF9", "space_group": "P2_1/c", "property": "orbital make-up of the electronic states", "method": {"name": "r²SCAN+rVV10, with Löwdin's projections of the states", "program": "our DFT code", "known_error": "In our tests on 61 crystals, our DFT code and VASP agreed within 0.05 eV on a centre and 1 point on a share nine times in ten, but another choice of orbitals often changes a share by 10 to 60% of itself, and typically moves a centre by 0.1 eV, or by 0.3 for an early metal's d and 0.7 for a metal's p."}, "notes": ["Our DFT code projects the states on free atoms' orbitals, made orthogonal by Löwdin's method, and our own script averages over energy, so counts and shares are approximate.", "A shell's centre is the mean energy of the middle 80% of its filled states, over all its element's atoms, and its marks are the means around their 10% and 90% points. Its count includes its share of the bonds, so a formally empty shell has one too.", "What a shell has below the lowest energy that is counted, as in the 2s bands of N, O and F, is left out, so its count can be short.", "Energies are from the valence-band top, and states are counted down to −12 eV, or −17 for Sb 5s. A shell may have gaps between its marks, so its centre is a mean and needn't be a level. Weight in a distant band can pull a mark far out, and the centre too.", "The shares of the highest filled and the lowest empty state are means over any states that are degenerate with them. Those within 0.3 eV can differ, since a flatter band nearby can outweigh that state.", "The rest of the states lies in shells that aren't named, such as most elements' outer s, or in no orbital, as between the atoms. Most metals' empty p shells aren't projected on, so their neighbours' counts and shares take in part of that weight.", "These states are calculated without spin–orbit coupling, which would split Sb 5p.", "The remaining notes are on the crystal's structure and ground state.", "In a wide-gap oxide of Ti, V, Nb, Ta, Mo or W, the gap in r²SCAN+rVV10 is typically 0 to 15% below the measured edge of absorption, by our tests."], "values": {"filled_shells": {"Mo 4d": {"electrons_per_atom": 3.1, "centre_eV": -3.7, "lower_mark_eV": -4.7, "upper_mark_eV": -1.6}, "Sb 5s": {"electrons_per_atom": 0.6, "centre_eV": -7.02, "lower_mark_eV": -7.1, "upper_mark_eV": -5.3}, "Sb 5p": {"electrons_per_atom": 0.8, "centre_eV": -3.61, "lower_mark_eV": -5.3, "upper_mark_eV": -1.8}, "O 2p": {"electrons_per_atom": 4.3, "centre_eV": -1.37, "lower_mark_eV": -3.7, "upper_mark_eV": -0.4}, "F 2p": {"electrons_per_atom": 5.5, "centre_eV": -1.84, "lower_mark_eV": -4.3, "upper_mark_eV": -0.5}}, "shares_within_0.3_eV_of_the_valence_band_top_percent": {"F 2p": 90, "O 2p": 9, "Mo 4d": 1, "the rest": 1}, "shares_within_0.3_eV_of_the_conduction_band_bottom_percent": {"Mo 4d": 65, "F 2p": 29, "O 2p": 1, "the rest": 4}, "shares_of_the_highest_filled_state_percent": {"F 2p": 96, "O 2p": 3}, "shares_of_the_lowest_empty_state_percent": {"Mo 4d": 66, "F 2p": 29, "O 2p": 1, "the rest": 4}}, "structure": {"cell": {"a": 7.143, "b": 10.259, "c": 11.451, "beta": 126.07}, "sites": [["Mo", "4e", 0.0021, 0.1828, 0.1536], ["Sb", "4e", 0.4014, 0.0181, 0.6844], ["O", "4e", 0.2589, 0.7467, 0.4417], ["F", "4e", 0.0498, 0.5199, 0.3125], ["F", "4e", 0.0346, 0.1377, 0.0123], ["F", "4e", 0.1308, 0.2531, 0.3311], ["F", "4e", 0.1662, 0.1502, 0.6461], ["F", "4e", 0.1869, 0.6109, 0.145], ["F", "4e", 0.2806, 0.0227, 0.489], ["F", "4e", 0.3763, 0.1128, 0.2815], ["F", "4e", 0.3963, 0.6541, 0.7766], ["F", "4e", 0.4835, 0.5154, 0.6207]], "relaxed_in": "r²SCAN+rVV10", "starting_structure": "a measured one from the Crystallography Open Database"}, "ground_state": {"method": "r²SCAN+rVV10", "program": "our DFT code", "energy_above_hull_meV_per_atom": 0, "magnetic_order": "none"}, "notes_on_the_results": {"notes": ["The remaining notes are on the crystal's structure and ground state.", "Its volume ends 9% smaller than in the measured structure from which it began. The calculation leaves out thermal and zero-point expansion."]}, "run_times": {"this_property": ["Our DFT code, r²SCAN+rVV10 single point with density of states (48 atoms, 36 k-points, 288-point k-mesh for the density of states): 2.7 min on 16 vCPUs (AMD EPYC)."]}}